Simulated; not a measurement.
{"formula": "CaNi6Ge4", "space_group": "P-6m2", "property": "electric field gradients and quadrupole couplings", "method": {"name": "r²SCAN", "program": "our DFT code", "known_error": "In our tests on 74 crystals, 83 quadrupole couplings of various elements lay typically 10% from the measured ones, and within 25% four times in five, though small ones can be far off."}, "notes": ["The gradients are for atoms at rest. Vzz is the tensor's principal value of largest size. A coupling is the size of eQVzz/h, for the isotope's tabulated quadrupole moment Q (Stone, IAEA, INDC(NDS)-0833, 2021). A site's number counts its element's sites in the structure's order."], "caution": "Some of these results are doubtful; see the notes after them.", "structure": {"cell": {"a": 6.773, "c": 3.734}, "sites": [["Ca", "1a", 0, 0, 0], ["Ni", "3j", 0.5371, 0.4629, 0], ["Ni", "3k", 0.207, 0.793, 0.5], ["Ge", "1c", "1/3", "2/3", 0], ["Ge", "3k", 0.8086, 0.1914, 0.5]], "relaxed_in": "r²SCAN", "starting_structure": "a calculated one from the Open Quantum Materials Database"}, "values": {"sites": {"Ca": {"Vzz_1e21_V_per_m2": -1.17, "asymmetry": 0.0, "Vzz_axis": "along c", "isotope": "43Ca", "quadrupole_coupling_size_MHz": 1.16, "highest_NQR_line_MHz": 0.248}, "Ni1": {"Vzz_1e21_V_per_m2": -1.24, "asymmetry": 0.76, "isotope": "61Ni", "quadrupole_coupling_size_MHz": 4.87, "highest_NQR_line_MHz": 2.66}, "Ni2": {"Vzz_1e21_V_per_m2": -2.74, "asymmetry": 0.07, "isotope": "61Ni", "quadrupole_coupling_size_MHz": 10.7, "highest_NQR_line_MHz": 5.37}, "Ge1": {"Vzz_1e21_V_per_m2": -4.01, "asymmetry": 0.0, "isotope": "73Ge", "quadrupole_coupling_size_MHz": 19.0, "highest_NQR_line_MHz": 3.17}, "Ge2": {"Vzz_1e21_V_per_m2": 8.67, "asymmetry": 0.55, "isotope": "73Ge", "quadrupole_coupling_size_MHz": 41.1, "highest_NQR_line_MHz": 6.67}}}, "ground_state": {"method": "r²SCAN", "program": "our DFT code", "energy_above_hull_meV_per_atom": 3, "magnetic_order": "none"}, "notes_on_the_results": {"notes": ["The gradient at Ni1 and Ni2 is less sure than the known error says. In our repeats of gradients over 0.3 × 10²¹ V/m² that passed our other checks, our DFT code's and VASP's sizes differed by over a quarter at 17 of 48 sites of Ni and 12 of 44 of Ir, against 4% of all others.", "At Ni1, Ni2, Ge1 and Ge2, a coarser mesh of k-points may change the gradient by up to a quarter, or by 0.04 × 10²¹ V/m² where it is small."]}, "run_times": {"this_property": ["Our DFT code, r²SCAN single point with electric field gradients (11 atoms, 1,700 k-points): 24 s on 16 vCPUs (AMD EPYC).", "Our DFT code, r²SCAN single point with electric field gradients (11 atoms, 832 k-points): 37 s on 4 vCPUs (AMD EPYC).", "Together these used 8.9 vCPU-minutes."]}}